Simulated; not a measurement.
{"series": "Co(tmeda)* → Co(CH3N(CH2)CH2CH2N(CH3)CH3)* + H* (tmeda is tetramethylethylenediamine, C6H16N2), on the clean faces of conductors", "what_changes": "the face", "about": "These values are gathered from the members' own records, and the series may have further members that aren't given here. A pair of members is compared in the methods that have both. The methods disagree on it if two put it in opposite orders, each by more than any stated margin, and it's otherwise too close to tell if one is within that margin. Signs are counted likewise. A percentage is null where the mean size is within the margin. Agreement between methods doesn't show that they're right.", "quantities": [{"quantity": "the reaction's energy, in eV", "methods_and_checks": ["Plane-wave PAW DFT. rev-vdW-DF2 made the structures and vibrations, from starts that learned potentials proposed, and r²SCAN+rVV10, optB88-vdW and RPBE are single points on those structures. optB88-vdW is close kin to rev-vdW-DF2, so their agreement shows little, and RPBE has no dispersion, so it binds large fragments too weakly. A star marks what is adsorbed. Each fragment is alone in its cell on a clean face, where a film that grows is crowded and rough. Energies are electronic, with no zero-point energy unless they say so. Against 9 binding energies of H, O and small molecules on Ru, Rh and Ir, derived from measurements, the mean absolute error was 0.33 eV (29% of the mean size) in rev-vdW-DF2, 0.49 (43%) in r²SCAN+rVV10, 0.33 (29%) in optB88-vdW and 0.29 (25%) in RPBE. In rev-vdW-DF2, all of them were too strong. RPBE's error is mostly that of NH₃ and two alkanes, which it binds too weakly or not at all. In rev-vdW-DF2, 7 differences between them of over 0.2 eV (0.61 on average) were 25% off, and 100% had the right sign. So rev-vdW-DF2 missed our pass mark (0.2 eV and 25%, with differences under 50% off and 85% right in sign). Trends between faces are barely tested. No measured case had a halogen, a precursor or a large ligand, or was on Mo or a compound. In all 26 whole reactions that were checked against tabulated enthalpies (of metal halides, carbonyls and RuO₄), all four methods put the way from the gaseous precursor to the film too far uphill, by a mean 1.6 to 1.9 eV a molecule (47% to 57% of the mean size). Their spread doesn't show this error, and how it's shared among the steps is unknown."], "members": [{"member": "CoAl(110)", "note": "Co(tmeda)* has a moment, but r²SCAN+rVV10 would make the whole slab a magnet. So that method ran without spin, and its energy includes rev-vdW-DF2's change with spin, of -0.63 eV. Co(tmeda)* has a moment in RPBE that differs from rev-vdW-DF2's by over 2 μB, so that energy may include the slab's own magnetism. Co(CH3N(CH2)CH2CH2N(CH3)CH3)* has a moment, but r²SCAN+rVV10 would make the whole slab a magnet. So that method ran without spin, and its energy includes rev-vdW-DF2's change with spin, of -0.53 eV.", "rev-vdW-DF2": -0.01, "optB88-vdW": 0.17, "RPBE": 0.4}, {"member": "CoSi(100)", "rev-vdW-DF2": -0.17, "optB88-vdW": -0.14, "RPBE": -0.06}, {"member": "CoSi₂(110)", "rev-vdW-DF2": -0.03, "r²SCAN+rVV10": -0.25, "optB88-vdW": 0.06, "RPBE": 0.19}, {"member": "CoSi₂(111)", "rev-vdW-DF2": 0.1, "r²SCAN+rVV10": -0.01, "optB88-vdW": 0.2, "RPBE": 0.2}]}, {"quantity": "the barrier, as the rise from the reactants to the highest of them, the top and the products, in eV", "methods_and_checks": ["Plane-wave PAW DFT. rev-vdW-DF2 made the structures and vibrations, from starts that learned potentials proposed, and r²SCAN+rVV10, optB88-vdW and RPBE are single points on those structures. optB88-vdW is close kin to rev-vdW-DF2, so their agreement shows little, and RPBE has no dispersion, so it binds large fragments too weakly. A star marks what is adsorbed. Each fragment is alone in its cell on a clean face, where a film that grows is crowded and rough. Energies are electronic, with no zero-point energy unless they say so. Against 15 barriers of small molecules on Ru, Rh, Ir and NiAl, derived from measurements (three are those of functionals that match molecular beams, one of them RPBE), the mean absolute error was 0.41 eV (46% of the mean size) in rev-vdW-DF2, 0.50 (55%) in r²SCAN+rVV10, 0.35 (39%) in optB88-vdW and 0.16 (18%) in RPBE. On average rev-vdW-DF2 put the 7 from the gas 0.56 eV (77%) too low, the 5 splittings on the surface 0.29 eV (31%) too low and the 3 recombinations 0.28 eV (22%) too high. In rev-vdW-DF2, 29 differences between them of over 0.2 eV (0.87 on average) were 58% off, and 86% had the right sign. So rev-vdW-DF2 missed our pass mark (0.2 eV and 25%, with differences under 50% off and 85% right in sign). RPBE met it. Trends between faces are barely tested. No measured case had a halogen, a precursor or a large ligand, or was on Mo or a silicide. In all 26 whole reactions that were checked against tabulated enthalpies (of metal halides, carbonyls and RuO₄), all four methods put the way from the gaseous precursor to the film too far uphill, by a mean 1.6 to 1.9 eV a molecule (47% to 57% of the mean size). Their spread doesn't show this error, and how it's shared among the steps is unknown."], "members": [{"member": "CoAl(110)", "note": "Co(tmeda)* has a moment, but r²SCAN+rVV10 would make the whole slab a magnet. So that method ran without spin, and its energy includes rev-vdW-DF2's change with spin, of -0.63 eV. Co(tmeda)* has a moment in RPBE that differs from rev-vdW-DF2's by over 2 μB, so that energy may include the slab's own magnetism. Co(CH3N(CH2)CH2CH2N(CH3)CH3)* has a moment, but r²SCAN+rVV10 would make the whole slab a magnet. So that method ran without spin, and its energy includes rev-vdW-DF2's change with spin, of -0.53 eV. The top has a moment, but r²SCAN+rVV10 would make the whole slab a magnet. So that method ran without spin, and its energy includes rev-vdW-DF2's change with spin, of -0.63 eV. The top had the program's warning on its electronic state: unconfirmed state.", "rev-vdW-DF2": 0.91, "r²SCAN+rVV10": 0.87, "optB88-vdW": 1.02, "RPBE": 1.17}, {"member": "CoSi(100)", "rev-vdW-DF2": 0.52, "r²SCAN+rVV10": 0.47, "optB88-vdW": 0.61, "RPBE": 0.72}, {"member": "CoSi₂(110)", "rev-vdW-DF2": 1.18, "r²SCAN+rVV10": 1.22, "optB88-vdW": 1.28, "RPBE": 0.87}, {"member": "CoSi₂(111)", "rev-vdW-DF2": 1.2, "r²SCAN+rVV10": 1.16, "optB88-vdW": 1.27, "RPBE": 1.09}], "agreement": {"margin": 0.05, "all methods but RPBE": {"on_each_member's_sign": {"agree": 4, "disagree": 0}, "on_each_pair's_order": {"agree": 5, "disagree": 0, "too_close_to_tell": 1}}, "all methods": {"on_each_member's_sign": {"agree": 4, "disagree": 0}, "on_each_pair's_order": {"agree": 3, "disagree": 3}}, "r²SCAN+rVV10 against rev-vdW-DF2": {"on_each_member's_sign": {"agree": 4, "disagree": 0}, "on_each_pair's_order": {"agree": 5, "disagree": 0, "too_close_to_tell": 1}, "mean_difference": -0.0225, "mean_absolute_difference_as_percent_of_the_mean_size": 4.5, "mean_absolute_difference_in_changes_between_members_as_percent_of_their_mean_size": 11.7}, "optB88-vdW against rev-vdW-DF2": {"on_each_member's_sign": {"agree": 4, "disagree": 0}, "on_each_pair's_order": {"agree": 5, "disagree": 0, "too_close_to_tell": 1}, "mean_difference": 0.0925, "mean_absolute_difference_as_percent_of_the_mean_size": 9.7, "mean_absolute_difference_in_changes_between_members_as_percent_of_their_mean_size": 5.6}, "RPBE against rev-vdW-DF2": {"on_each_member's_sign": {"agree": 4, "disagree": 0}, "on_each_pair's_order": {"agree": 3, "disagree": 2, "too_close_to_tell": 1}, "mean_difference": 0.01, "mean_absolute_difference_as_percent_of_the_mean_size": 23.1, "mean_absolute_difference_in_changes_between_members_as_percent_of_their_mean_size": 87.4}}}]}